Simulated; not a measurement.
{"formula": "La2Ru3Ge5", "space_group": "Ibam", "property": "electric field gradients and quadrupole couplings", "method": {"name": "r²SCAN", "program": "dft", "known_error": "In our tests on 74 crystals, 83 quadrupole couplings of various elements lay typically 10% from the measured ones, and within 25% four times in five, though small ones can be far off."}, "notes": ["The gradients are for atoms at rest. Vzz is the tensor's principal value of largest size. A coupling is the size of eQVzz/h, for the isotope's tabulated quadrupole moment Q (Stone, IAEA, INDC(NDS)-0833, 2021). A site's number counts its element's sites in the structure's order."], "caution": "Some of these results are doubtful; see the notes after them.", "structure": {"cell": {"a": 10.03, "b": 12.557, "c": 5.929}, "sites": [["La", "8j", 0.2308, 0.3643, 0], ["Ru", "4a", 0, 0, 0.25], ["Ru", "8j", 0.0946, 0.6451, 0], ["Ge", "4b", 0.5, 0, 0.25], ["Ge", "8g", 0, 0.2117, 0.25], ["Ge", "8j", 0.1669, 0.0925, 0]], "relaxed_in": "r²SCAN", "starting_structure": "a calculated one from the Materials Project"}, "values": {"sites": {"La": {"Vzz_1e21_V_per_m2": 4.03, "asymmetry": 0.85, "Vzz_axis": "at 15° to its shortest bond (to Ge)", "isotope": "139La", "quadrupole_coupling_size_MHz": 20.1, "highest_NQR_line_MHz": 3.97}, "Ru1": {"Vzz_1e21_V_per_m2": 6.4, "asymmetry": 0.41, "isotope": "101Ru", "quadrupole_coupling_size_MHz": 71.2, "highest_NQR_line_MHz": 20.7}, "Ru2": {"Vzz_1e21_V_per_m2": -4.28, "asymmetry": 0.32, "isotope": "101Ru", "quadrupole_coupling_size_MHz": 47.6, "highest_NQR_line_MHz": 14.0}, "Ge1": {"Vzz_1e21_V_per_m2": -13.3, "asymmetry": 0.66, "isotope": "73Ge", "quadrupole_coupling_size_MHz": 62.9, "highest_NQR_line_MHz": 10.1}, "Ge2": {"Vzz_1e21_V_per_m2": 10.3, "asymmetry": 0.36, "isotope": "73Ge", "quadrupole_coupling_size_MHz": 49.0, "highest_NQR_line_MHz": 8.08}, "Ge3": {"Vzz_1e21_V_per_m2": -12.8, "asymmetry": 0.58, "isotope": "73Ge", "quadrupole_coupling_size_MHz": 60.9, "highest_NQR_line_MHz": 9.86}}}, "ground_state": {"method": "r²SCAN", "program": "dft", "energy_above_hull_meV_per_atom": 14, "magnetic_order": "none"}, "notes_on_the_results": {"notes": ["At Ru1, Ru2, Ge1, Ge2 and Ge3, a coarser mesh of k-points may change the gradient by up to a quarter, or by 0.04 × 10²¹ V/m² where it is small.", "Where the asymmetry is near 1, Vzz's sign and axis say little.", "The remaining notes are on the crystal's structure and ground state.", "Learned potentials relaxed some other structures of this formula and put them higher, and DFT didn't calculate them, so one may still be lower."]}, "run_times": {"this_property": ["r²SCAN single point with electric field gradients, 2 runs (20 atoms): 19 s (288 k-points) and 31 s (540 k-points) on 16 vCPUs (AMD EPYC)."]}}